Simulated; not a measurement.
{"formula": "KTlIn2I4", "space_group": "P2/m", "property": "Bader charges", "method": {"name": "r²SCAN+rVV10, with Bader's analysis of the density", "program": "our DFT code", "known_error": "In our tests on over 100 crystals, our DFT code's and VASP's mean charges of an element differed by 0.01 e in the median, and by about 0.3 e at most, in perchlorates, where our DFT code's match a calculation with all the electrons."}, "notes": ["A Bader charge is not an oxidation state: in a salt it's usually smaller, and in an alloy it also counts how the atoms share the space.", "Our own script averages the atoms' charges, and gives any maximum of the density on a bond between two like atoms of a non-metal or metalloid to those atoms.", "The values leave out spin–orbit coupling.", "The remaining notes are on the crystal's structure and ground state.", "Without spin–orbit coupling, the gap in r²SCAN+rVV10 of a halide of Tl or Pb is typically about 10% too narrow.", "With spin–orbit coupling a gap in r²SCAN+rVV10 is usually too narrow, so it needn't be nearer the real one than the gap without."], "structure": {"cell": {"a": 8.507, "b": 4.901, "c": 8.513, "beta": 109.37}, "sites": [["K", "1a", 0, 0, 0], ["Tl", "1f", 0, 0.5, 0.5], ["In", "1e", 0.5, 0.5, 0], ["In", "1g", 0.5, 0, 0.5], ["I", "2m", 0.2519, 0, 0.752], ["I", "2n", 0.2513, 0.5, 0.2492]], "relaxed_in": "r²SCAN+rVV10", "starting_structure": "a calculated one from the Alexandria database"}, "values": {"mean_charges_e": {"K": 0.82, "Tl": 0.58, "In": 0.64, "I": -0.67}, "mean_basin_volumes_Å3": {"K": 22.6, "Tl": 34.0, "In": 32.6, "I": 53.3}}, "ground_state": {"method": "r²SCAN+rVV10", "program": "our DFT code", "energy_above_hull_meV_per_atom": 43, "magnetic_order": "none"}, "run_times": {"this_property": ["Our DFT code, r²SCAN+rVV10 single point with Bader charges (8 atoms, 120 k-points): 43 s on 4 vCPUs (Intel Xeon)."]}}